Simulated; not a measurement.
{"formula": "PdCr2Te4", "space_group": "Fd-3m", "property": "vacancy", "of": {"defect": "Pd vacancy", "charge": 0}, "method": {"name": "r²SCAN+rVV10 supercell, relaxed in a fixed cell", "program": "dft", "known_error": "In 25 pure metals the vacancy's energy was 0.3 eV from the measured one on average and up to 1.1 eV off; no alloy or metallic compound was checked, and of magnetic compounds only two oxides, whose O vacancies were 0.3 and 0.9 eV too high."}, "notes": ["It is in a ferromagnetic supercell of 56 atoms that repeats every 11.2 Å.", "In the compound the chemical potential of Pd is at most its element's, and wherever it is lower, the vacancy costs less by as much.", "The values leave out spin–orbit coupling.", "The remaining notes are on the crystal's structure and ground state.", "r²SCAN+rVV10 can give a metal moments that are too large, or that the real one lacks, and can choose the wrong order."], "values": {"formation_energy_with_its_atom_put_in_its_element_eV": 0.54, "the_same_with_no_atom_moved_eV": 0.6, "element_as": "fcc Pd (space group Fm-3m, ferromagnetic in r²SCAN+rVV10, unlike the real metal; the moments lower that metal by about 10 meV per Pd atom)", "change_of_net_moment_muB": -0.1}, "structure": {"origin_choice": 2, "cell": {"a": 11.232}, "sites": [["Pd", "8a", 0.125, 0.125, 0.125], ["Cr", "16d", 0.5, 0.5, 0.5], ["Te", "32e", 0.2587, 0.2587, 0.2587]], "relaxed_in": "r²SCAN+rVV10", "starting_structure": "a calculated one from the Alexandria database"}, "ground_state": {"method": "r²SCAN+rVV10", "program": "dft", "energy_above_hull_meV_per_atom": 57, "magnetic_order": "ferromagnetic"}, "notes_on_the_results": {"notes": ["Relaxing moves the nearest atoms: 4 Te by 0.08 Å inwards.", "A learned potential (PET-OMat) gave DFT its first guess, and found no other low minimum by pushing the atoms around this vacancy.", "The remaining notes are on the crystal's structure and ground state.", "The crystal's relaxation began in space group I4_1/amd with 14 atoms in the primitive cell, and ended within 0.03 Å of the higher symmetry of space group Fd-3m."]}, "run_times": {"this_property": ["The learned potential PET-OMat, relaxations of a supercell with a vacancy (55 atoms, 1 defect position): 29 s on 16 vCPUs (AMD EPYC).", "r²SCAN+rVV10 relaxation in a fixed cell, 2 runs (3×3×3 k-mesh, spin-polarised, 4 steps): 3.0 min (56 atoms) and 3.3 min (55 atoms) on 16 vCPUs (Intel Xeon).", "r²SCAN+rVV10 single point, 4 runs (spin-polarised): from 8 s (14 atoms, 108 k-points) to 4.8 min (55 atoms, 5×5×5 k-mesh) on 16 vCPUs, summing to 7.2 min.", "Together these used 3.7 vCPU-hours.", "Its runs, timed or not, include those on the perfect crystal, but not any shared ones behind its element's energy."]}}